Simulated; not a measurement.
{"formula": "AgAlGe2O6", "space_group": "C2/c", "property": "point defect", "of": {"defect": "Sr on Ag's site"}, "method": {"name": "r²SCAN supercell at one k-point, searched from several starting structures in PBEsol, corrected for its size, and set against HSE06's band edges", "program": "VASP 6.6.1, with our DFT code for the band edges and the permittivity, and pydefect 0.10.1 for the correction"}, "notes": ["Charges from +1 to −1 were calculated, in a supercell of 80 atoms whose images lie 10.2 Å apart. There, at one mean-value k-point, away from Γ, VASP relaxed eleven defect structures with PBEsol, and then, with r²SCAN, the best at each charge that the defect held. A relaxation stops, often at its first step in the second functional, once it is predicted to gain under 4 meV more in the first or 8 meV in the second, and that gain is counted. One that runs out of steps may have up to 50 meV left. The size correction (after Kumagai and Oba) uses a static permittivity of 6.1 to 8.9 by axis.", "This Sr has its usual valence at a charge of +1, so at −1 the last electrons may be trapped on the host's atoms beside it. Only the nearest neighbours are listed, so longer bonds may be left out. HSE06 often makes so wide a gap too narrow, by a few tenths of an eV or, in the widest, by over 2 eV, so levels may lie further from one edge or both than is given, and one just inside the true gap may be missed. The edges' error also passes into the formation energies of charged states, and of those with a shallow or localised carrier.", "The remaining notes are on the crystal's structure and ground state.", "r²SCAN puts Cu's and Ag's filled d levels too high, so such a compound's gap is typically 0.8 to 1.5 eV too narrow, and can close."], "caution": "Some of these results are doubtful; see the notes after them.", "values": {"host_band_gap_eV": 3.24, "stable_charges": [1, -1], "transition_levels": [{"charges": "+1/-1", "above_valence_band_eV": 2.95, "below_conduction_band_eV": 0.29}], "formation_energy_with_fermi_level_at_valence_band_top_eV": {"+1": -0.94, "-1": 4.96}, "formation_energy_with_fermi_level_in_mid_gap_eV": 0.68, "growth_for_these_energies": {"chemical_potentials_from_elements_at_0_K_eV": {"Sr": -6.47, "Ag": 0.0}, "in_equilibrium_with": ["the phases into which the crystal would decompose, in its place", "elemental Ag", "solid GeO₂ from the Materials Project", "solid AgAlO₂ from the Materials Project", "solid Al₂GeO₅ (structure by analogy)", "solid Sr₃Al₂Ge₄O₁₄ from our own calculations"]}}, "structure": {"cell": {"a": 9.997, "b": 10.932, "c": 5.432, "beta": 112.04}, "sites": [["Ag", "4e", 0, 0.0978, 0.25], ["Al", "4e", 0, 0.7855, 0.25], ["Ge", "8f", 0.1907, 0.417, 0.1875], ["O", "8f", 0.0928, 0.2894, 0.045], ["O", "8f", 0.1233, 0.1125, 0.6932], ["O", "8f", 0.1537, 0.4577, 0.4688]], "relaxed_in": "r²SCAN", "starting_structure": "a calculated one from the Alexandria database"}, "ground_state": {"method": "r²SCAN", "program": "our DFT code", "energy_above_hull_meV_per_atom": 75, "magnetic_order": "none"}, "notes_on_the_results": {"notes": ["Aligned by the mean electrostatic potential, HSE06's valence-band top lies 0.90 eV below r²SCAN's, and its conduction-band bottom 0.40 eV above r²SCAN's, whose gap is 1.94 eV with the supercell's settings. Unless it is said below, a deep level stays put while those edges move, so its depth changes by that edge's shift.", "The level (+1/−1) takes more than one electron at once (negative U), and there the charge 0 lies 0.19 eV higher by a hydrogen-like estimate.", "At a charge of +1, it has 6 O at 2.42 to 2.61 Å, where Ag had 6 O at 2.26 to 2.69 Å. At a charge of −1, it has 7 O at 2.42 to 2.65 Å, where Ag had 6 O at 2.26 to 2.69 Å, and one O atom has moved 1.7 Å towards the defect's site.", "By these energies the crystal can't form from O₂ at 1000 K and 1 bar (−1.10 eV for O), so, of the growths that its competing phases allow, the one that needs the least of that gas is taken, whether or not it is the best. These energies put the crystal 75 meV per atom above its competing phases of other formulas, so it is taken as level with them, which narrows the chemical potentials' range or fixes them.", "At a charge of −1 the extra electrons spread widely from each of the search's usual starting structures that settled in PBEsol, whose conduction band lies too low. So four distorted starting structures were relaxed again at a k-point where that band lies 0.79 eV higher. The lowest structure that kept those electrons localised was relaxed in r²SCAN at the usual k-point, and kept them there too.", "With the Fermi level less than 0.94 eV above the valence-band top its energy is below zero, so it would form until it had pushed the Fermi level back. No growth is in equilibrium with so unstable a crystal. Its own atoms' chemical potentials are on average 0.07 eV higher than those that are used, and one element's may be many times that, which would shift the formation energies, but not the levels."], "on_the_method": {"known_error": "Twenty donors' levels were 0.15 eV from measured ones on average, but the seven deeper than 0.1 eV were 0.4 off and the worst 1.4; formation energies were 0.5 eV off for Schottky and Frenkel pairs, nearly all in halides, and a like calculation of neutral oxygen vacancies was 0.8 eV off."}}, "run_times": {"this_property": ["Our DFT code, r²SCAN single point (20 atoms, 36 k-points): 11 s on 4 vCPUs (AMD EPYC).", "Our DFT code, HSE06 single point with band energies (20 atoms, 36 k-points, bands at 1 k-point): 84 s on 16 vCPUs (AMD EPYC).", "Our DFT code, r²SCAN single point with band energies (20 atoms, 75 k-points, bands at 4 k-points): 15 s on 4 vCPUs (AMD EPYC).", "Our DFT code, r²SCAN DFPT Γ-point phonons, permittivity and Born charges with their ground state (20 atoms, 60 k-points, further k-points of its own for the field's response): 91 s on 16 vCPUs (AMD EPYC).", "pydefect, finite-size charge corrections, 18 runs: 2 to 5 s each on 4 vCPUs (AMD EPYC), summing to 48 s.", "Its runs, timed or not, include those on the perfect crystal, and any on an element, but not those behind its hull of competing phases."]}}